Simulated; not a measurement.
{"formula": "PrNi2Ge2", "space_group": "I4/mmm", "property": "surface energy and work function", "of": {"face": "(1 0 3)", "termination": "Ni, with Ge at 0.39 Å beneath it as cut"}, "method": {"name": "r²SCAN on a slab", "program": "our DFT code", "known_error": "In our r²SCAN tests, work functions were 0.2 eV too low on average and up to 0.7 (37 faces of 16 crystals), and five elements' mean surface energies within 21% of measurement; compounds' are untested."}, "notes": ["The slab has no spin, so any moment that Ni would take up at the face is left out.", "The surface stress is rough: in our test on one face of a metal, it went from 0.8 to 1.9 N/m with the mesh and the thickness.", "The slab is bare and stoichiometric. A learned potential (PET-OMat) chose its cut and starting positions, from which r²SCAN relaxed it. A reconstruction may have been missed, and no other thickness was tried.", "The remaining notes are on the crystal's structure and ground state.", "Pr is calculated as trivalent, with its 4f electrons held in the core, so their moment and levels are left out. Its PAW file is pslibrary's, regenerated with an added f projector that was set by agreement with VASP."], "values": {"surface_energy_J_per_m2": 1.15, "work_function_eV": 3.97, "tensile_surface_stress_averaged_over_directions_N_per_m": 0.1, "outer_atoms_move_out_from_slab_middle_A": {"Ni": -0.44}}, "structure": {"cell": {"a": 4.138, "c": 9.866}, "sites": [["Pr", "2a", 0, 0, 0], ["Ni", "4d", 0, 0.5, 0.25], ["Ge", "4e", 0, 0, 0.3659]], "relaxed_in": "r²SCAN", "starting_structure": "a measured one from the Crystallography Open Database", "slab": {"atoms": 30, "thickness_A": 15.4, "surface_cell": {"a": 4.14, "b": 8.19, "gamma": 104.6}}}, "ground_state": {"method": "r²SCAN", "program": "our DFT code", "energy_above_hull_meV_per_atom": 0, "magnetic_order_without_4f_moments": "none"}, "notes_on_the_results": {"notes": ["The cut breaks 18.3 Pr–Ni (3.22 Å), 12.2 Pr–Ge (3.21 Å), 6.1 Ni–Ge (2.36 Å), 6.1 Ni–Ni (2.93 Å) and 3.0 Ge–Ge (2.65 Å) bonds per nm², for the two new faces together."]}, "run_times": {"this_property": ["The learned potential PET-OMat, first guess at the structure, which DFT may not use (5 atoms): 9 s on 4 vCPUs (AMD EPYC).", "The learned potential PET-OMat, screening and relaxations of candidate slabs, 3 runs (at most 112 atoms): from 27 s (1 face) to 2.2 min (12 faces) on 16 vCPUs, summing to 3.4 min.", "Our DFT code, r²SCAN relaxation in a fixed cell, 2 runs (cell with vacuum, 5 steps): 49 s (15 atoms, 81 k-points) and 3.2 min (30 atoms, 45 k-points) on 4 vCPUs (AMD EPYC).", "Our DFT code, r²SCAN relaxation in a fixed cell, 3 runs (cell with vacuum): from 33 s (20 atoms, 81 k-points, 4 steps) to 1.8 min (40 atoms, 36 k-points, 6 steps) on 16 vCPUs, summing to 3.0 min.", "Our DFT code, r²SCAN single point, 6 runs: from 25 s (10 atoms, 1,372 k-points) to 96 s (40 atoms, 84 k-points, cell with vacuum) on 16 vCPUs, summing to 5.7 min.", "Our DFT code, r²SCAN single point, 4 runs: from 20 s (5 atoms, 14×14×14 k-mesh) to 84 s (5 atoms, 2,548 k-points) on 4 vCPUs, summing to 3.9 min.", "Together these used 3.8 vCPU-hours.", "These runs were for 5 cuts of its faces together."]}}